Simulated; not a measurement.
{"series": "dissociative adsorption, as the site changes (reaction: SiH₃Cl(g) → SiH₂Cl* + H*; crystal: Si; face: (001)-2×1; cover of the other sites: none)", "what_changes": "the site", "about": "These values are gathered from the members' own records, and the series may have further members that aren't given here. A pair of members is compared in the methods that have both. The methods disagree on it if two put it in opposite orders, each by more than any stated margin, and it's otherwise too close to tell if one is within that margin. Signs are counted likewise. A percentage is null where the mean size is within the margin. Agreement between methods doesn't show that they're right.", "quantities": [{"quantity": "the barrier from the lowest earlier minimum on the surface to the saddle, in eV", "methods_and_checks": ["Plane-wave PAW DFT on slabs in the DFT code, with no zero-point terms. A learned potential proposed the structures, r²SCAN+rVV10 converged them, and any other method is a single point on those. This sort of step missed our check against measurements. Against 3 measured activation energies of hydrides' and HCl's sticking on Si(001) and Ge(001), with zero-point terms added and the lowest of our mechanisms for each, r²SCAN+rVV10 was off by 0.33 eV on average (98% of their mean size), and too low in each. On the same structures the error was 0.26 eV (77%) in HSE06-D3(BJ), 0.21 eV (62%) in rev-vdW-DF2, 0.19 eV (57%) in RPBE. An apparent activation energy of sticking is only a rough measure of the saddle's energy from the gas. RPBE has no dispersion term, so can put a state that dispersion binds, as it does a large adsorbed molecule, far too high. The methods' agreement is therefore also counted without it."], "members": [{"member": "at neighbouring atoms of two dimers in one row (bare Si and bare Si)", "note": "Its own record lists a doubt.", "r²SCAN+rVV10": 0.36, "HSE06-D3(BJ)": 0.39, "rev-vdW-DF2": 0.31, "RPBE": 0.46}, {"member": "at the two atoms of one dimer (bare Si and bare Si)", "note": "Its own record lists a doubt.", "r²SCAN+rVV10": 0.09, "HSE06-D3(BJ)": 0.14, "rev-vdW-DF2": 0.16, "RPBE": 0.15}], "agreement": {"margin": 0.03, "all methods but RPBE": {"on_each_member's_sign": {"agree": 2, "disagree": 0}, "on_each_pair's_order": {"agree": 1, "disagree": 0}}, "all methods": {"on_each_member's_sign": {"agree": 2, "disagree": 0}, "on_each_pair's_order": {"agree": 1, "disagree": 0}}, "HSE06-D3(BJ) against r²SCAN+rVV10": {"on_each_member's_sign": {"agree": 2, "disagree": 0}, "on_each_pair's_order": {"agree": 1, "disagree": 0}, "mean_difference": 0.04, "mean_absolute_difference_as_percent_of_the_mean_size": 17.8, "mean_absolute_difference_in_changes_between_members_as_percent_of_their_mean_size": 7.4}, "rev-vdW-DF2 against r²SCAN+rVV10": {"on_each_member's_sign": {"agree": 2, "disagree": 0}, "on_each_pair's_order": {"agree": 1, "disagree": 0}, "mean_difference": 0.01, "mean_absolute_difference_as_percent_of_the_mean_size": 26.7, "mean_absolute_difference_in_changes_between_members_as_percent_of_their_mean_size": 44.4}, "RPBE against r²SCAN+rVV10": {"on_each_member's_sign": {"agree": 2, "disagree": 0}, "on_each_pair's_order": {"agree": 1, "disagree": 0}, "mean_difference": 0.08, "mean_absolute_difference_as_percent_of_the_mean_size": 35.6, "mean_absolute_difference_in_changes_between_members_as_percent_of_their_mean_size": 14.8}}}, {"quantity": "the largest rise on the whole way from the reactants to the products, any desorption included, in eV", "methods_and_checks": ["Plane-wave PAW DFT on slabs in the DFT code, with no zero-point terms. A learned potential proposed the structures, r²SCAN+rVV10 converged them, and any other method is a single point on those. This sort of step missed our check against measurements. Against 3 measured activation energies of hydrides' and HCl's sticking on Si(001) and Ge(001), with zero-point terms added and the lowest of our mechanisms for each, r²SCAN+rVV10 was off by 0.33 eV on average (98% of their mean size), and too low in each. On the same structures the error was 0.26 eV (77%) in HSE06-D3(BJ), 0.21 eV (62%) in rev-vdW-DF2, 0.19 eV (57%) in RPBE. An apparent activation energy of sticking is only a rough measure of the saddle's energy from the gas. RPBE has no dispersion term, so can put a state that dispersion binds, as it does a large adsorbed molecule, far too high. The methods' agreement is therefore also counted without it."], "members": [{"member": "at neighbouring atoms of two dimers in one row (bare Si and bare Si)", "note": "Its own record lists a doubt.", "r²SCAN+rVV10": 0.36, "HSE06-D3(BJ)": 0.39, "rev-vdW-DF2": 0.31, "RPBE": 0.46}, {"member": "at the two atoms of one dimer (bare Si and bare Si)", "note": "Its own record lists a doubt.", "r²SCAN+rVV10": 0.09, "HSE06-D3(BJ)": 0.14, "rev-vdW-DF2": 0.16, "RPBE": 0.15}], "agreement": {"margin": 0.03, "all methods but RPBE": {"on_each_member's_sign": {"agree": 2, "disagree": 0}, "on_each_pair's_order": {"agree": 1, "disagree": 0}}, "all methods": {"on_each_member's_sign": {"agree": 2, "disagree": 0}, "on_each_pair's_order": {"agree": 1, "disagree": 0}}, "HSE06-D3(BJ) against r²SCAN+rVV10": {"on_each_member's_sign": {"agree": 2, "disagree": 0}, "on_each_pair's_order": {"agree": 1, "disagree": 0}, "mean_difference": 0.04, "mean_absolute_difference_as_percent_of_the_mean_size": 17.8, "mean_absolute_difference_in_changes_between_members_as_percent_of_their_mean_size": 7.4}, "rev-vdW-DF2 against r²SCAN+rVV10": {"on_each_member's_sign": {"agree": 2, "disagree": 0}, "on_each_pair's_order": {"agree": 1, "disagree": 0}, "mean_difference": 0.01, "mean_absolute_difference_as_percent_of_the_mean_size": 26.7, "mean_absolute_difference_in_changes_between_members_as_percent_of_their_mean_size": 44.4}, "RPBE against r²SCAN+rVV10": {"on_each_member's_sign": {"agree": 2, "disagree": 0}, "on_each_pair's_order": {"agree": 1, "disagree": 0}, "mean_difference": 0.08, "mean_absolute_difference_as_percent_of_the_mean_size": 35.6, "mean_absolute_difference_in_changes_between_members_as_percent_of_their_mean_size": 14.8}}}, {"quantity": "the saddle's energy from the gas, in eV", "methods_and_checks": ["Plane-wave PAW DFT on slabs in the DFT code, with no zero-point terms. A learned potential proposed the structures, r²SCAN+rVV10 converged them, and any other method is a single point on those. This sort of step missed our check against measurements. Against 3 measured activation energies of hydrides' and HCl's sticking on Si(001) and Ge(001), with zero-point terms added and the lowest of our mechanisms for each, r²SCAN+rVV10 was off by 0.33 eV on average (98% of their mean size), and too low in each. On the same structures the error was 0.26 eV (77%) in HSE06-D3(BJ), 0.21 eV (62%) in rev-vdW-DF2, 0.19 eV (57%) in RPBE. An apparent activation energy of sticking is only a rough measure of the saddle's energy from the gas. RPBE has no dispersion term, so can put a state that dispersion binds, as it does a large adsorbed molecule, far too high. The methods' agreement is therefore also counted without it."], "members": [{"member": "at neighbouring atoms of two dimers in one row (bare Si and bare Si)", "note": "Its own record lists a doubt.", "r²SCAN+rVV10": -0.12, "HSE06-D3(BJ)": -0.21, "rev-vdW-DF2": -0.11, "RPBE": 0.45}, {"member": "at the two atoms of one dimer (bare Si and bare Si)", "note": "Its own record lists a doubt.", "r²SCAN+rVV10": -0.39, "HSE06-D3(BJ)": -0.46, "rev-vdW-DF2": -0.27, "RPBE": 0.13}], "agreement": {"margin": 0.03, "all methods but RPBE": {"on_each_member's_sign": {"agree": 2, "disagree": 0}, "on_each_pair's_order": {"agree": 1, "disagree": 0}}, "all methods": {"on_each_member's_sign": {"agree": 0, "disagree": 2}, "on_each_pair's_order": {"agree": 1, "disagree": 0}}, "HSE06-D3(BJ) against r²SCAN+rVV10": {"on_each_member's_sign": {"agree": 2, "disagree": 0}, "on_each_pair's_order": {"agree": 1, "disagree": 0}, "mean_difference": -0.08, "mean_absolute_difference_as_percent_of_the_mean_size": 31.4, "mean_absolute_difference_in_changes_between_members_as_percent_of_their_mean_size": 7.4}, "rev-vdW-DF2 against r²SCAN+rVV10": {"on_each_member's_sign": {"agree": 2, "disagree": 0}, "on_each_pair's_order": {"agree": 1, "disagree": 0}, "mean_difference": 0.065, "mean_absolute_difference_as_percent_of_the_mean_size": 25.5, "mean_absolute_difference_in_changes_between_members_as_percent_of_their_mean_size": 40.7}, "RPBE against r²SCAN+rVV10": {"on_each_member's_sign": {"agree": 0, "disagree": 2}, "on_each_pair's_order": {"agree": 1, "disagree": 0}, "mean_difference": 0.545, "mean_absolute_difference_as_percent_of_the_mean_size": 213.7, "mean_absolute_difference_in_changes_between_members_as_percent_of_their_mean_size": 18.5}}}, {"quantity": "the adsorption energy, in eV", "methods_and_checks": ["Plane-wave PAW DFT on slabs in the DFT code, with no zero-point terms. A learned potential proposed the structures, r²SCAN+rVV10 converged them, and any other method is a single point on those. This sort of step missed our check against measurements. Against 3 measured activation energies of hydrides' and HCl's sticking on Si(001) and Ge(001), with zero-point terms added and the lowest of our mechanisms for each, r²SCAN+rVV10 was off by 0.33 eV on average (98% of their mean size), and too low in each. On the same structures the error was 0.26 eV (77%) in HSE06-D3(BJ), 0.21 eV (62%) in rev-vdW-DF2, 0.19 eV (57%) in RPBE. An apparent activation energy of sticking is only a rough measure of the saddle's energy from the gas. RPBE has no dispersion term, so can put a state that dispersion binds, as it does a large adsorbed molecule, far too high. The methods' agreement is therefore also counted without it."], "members": [{"member": "at neighbouring atoms of two dimers in one row (bare Si and bare Si)", "note": "Its own record lists a doubt.", "r²SCAN+rVV10": -0.48, "HSE06-D3(BJ)": -0.6, "rev-vdW-DF2": -0.42, "RPBE": -0.02}, {"member": "at the two atoms of one dimer (bare Si and bare Si)", "note": "Its own record lists a doubt.", "r²SCAN+rVV10": -0.48, "HSE06-D3(BJ)": -0.6, "rev-vdW-DF2": -0.42, "RPBE": -0.02}], "agreement": {"margin": 0.03, "all methods but RPBE": {"on_each_member's_sign": {"agree": 2, "disagree": 0}, "on_each_pair's_order": {"agree": 0, "disagree": 0, "too_close_to_tell": 1}}, "all methods": {"on_each_member's_sign": {"agree": 0, "disagree": 0, "too_close_to_tell": 2}, "on_each_pair's_order": {"agree": 0, "disagree": 0, "too_close_to_tell": 1}}, "HSE06-D3(BJ) against r²SCAN+rVV10": {"on_each_member's_sign": {"agree": 2, "disagree": 0}, "on_each_pair's_order": {"agree": 0, "disagree": 0, "too_close_to_tell": 1}, "mean_difference": -0.12, "mean_absolute_difference_as_percent_of_the_mean_size": 25.0, "mean_absolute_difference_in_changes_between_members_as_percent_of_their_mean_size": null}, "rev-vdW-DF2 against r²SCAN+rVV10": {"on_each_member's_sign": {"agree": 2, "disagree": 0}, "on_each_pair's_order": {"agree": 0, "disagree": 0, "too_close_to_tell": 1}, "mean_difference": 0.06, "mean_absolute_difference_as_percent_of_the_mean_size": 12.5, "mean_absolute_difference_in_changes_between_members_as_percent_of_their_mean_size": null}, "RPBE against r²SCAN+rVV10": {"on_each_member's_sign": {"agree": 0, "disagree": 0, "too_close_to_tell": 2}, "on_each_pair's_order": {"agree": 0, "disagree": 0, "too_close_to_tell": 1}, "mean_difference": 0.46, "mean_absolute_difference_as_percent_of_the_mean_size": 95.8, "mean_absolute_difference_in_changes_between_members_as_percent_of_their_mean_size": null}}}, {"quantity": "the reaction energy, in eV", "methods_and_checks": ["Plane-wave PAW DFT on slabs in the DFT code, with no zero-point terms. A learned potential proposed the structures, r²SCAN+rVV10 converged them, and any other method is a single point on those. This sort of step missed our check against measurements. Against 3 measured activation energies of hydrides' and HCl's sticking on Si(001) and Ge(001), with zero-point terms added and the lowest of our mechanisms for each, r²SCAN+rVV10 was off by 0.33 eV on average (98% of their mean size), and too low in each. On the same structures the error was 0.26 eV (77%) in HSE06-D3(BJ), 0.21 eV (62%) in rev-vdW-DF2, 0.19 eV (57%) in RPBE. An apparent activation energy of sticking is only a rough measure of the saddle's energy from the gas. RPBE has no dispersion term, so can put a state that dispersion binds, as it does a large adsorbed molecule, far too high. The methods' agreement is therefore also counted without it."], "members": [{"member": "at neighbouring atoms of two dimers in one row (bare Si and bare Si)", "note": "Its own record lists a doubt.", "r²SCAN+rVV10": -2.28, "HSE06-D3(BJ)": -2.32, "rev-vdW-DF2": -1.87, "RPBE": -1.34}, {"member": "at the two atoms of one dimer (bare Si and bare Si)", "note": "Its own record lists a doubt.", "r²SCAN+rVV10": -2.4, "HSE06-D3(BJ)": -2.5, "rev-vdW-DF2": -2.18, "RPBE": -1.64}], "agreement": {"margin": 0.03, "all methods but RPBE": {"on_each_member's_sign": {"agree": 2, "disagree": 0}, "on_each_pair's_order": {"agree": 1, "disagree": 0}}, "all methods": {"on_each_member's_sign": {"agree": 2, "disagree": 0}, "on_each_pair's_order": {"agree": 1, "disagree": 0}}, "HSE06-D3(BJ) against r²SCAN+rVV10": {"on_each_member's_sign": {"agree": 2, "disagree": 0}, "on_each_pair's_order": {"agree": 1, "disagree": 0}, "mean_difference": -0.07, "mean_absolute_difference_as_percent_of_the_mean_size": 3.0, "mean_absolute_difference_in_changes_between_members_as_percent_of_their_mean_size": 50.0}, "rev-vdW-DF2 against r²SCAN+rVV10": {"on_each_member's_sign": {"agree": 2, "disagree": 0}, "on_each_pair's_order": {"agree": 1, "disagree": 0}, "mean_difference": 0.315, "mean_absolute_difference_as_percent_of_the_mean_size": 13.5, "mean_absolute_difference_in_changes_between_members_as_percent_of_their_mean_size": 158.3}, "RPBE against r²SCAN+rVV10": {"on_each_member's_sign": {"agree": 2, "disagree": 0}, "on_each_pair's_order": {"agree": 1, "disagree": 0}, "mean_difference": 0.85, "mean_absolute_difference_as_percent_of_the_mean_size": 36.3, "mean_absolute_difference_in_changes_between_members_as_percent_of_their_mean_size": 150.0}}}]}